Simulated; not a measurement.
{"formula": "Li2PaSe3", "space_group": "Immm", "property": "band gap", "method": {"name": "HSE06, without phonons or spin–orbit coupling", "program": "dft", "known_error": "We have no test on such magnets, and in our tests on four magnetic dioxides of actinides HSE06 missed the measured gap by 0.3 eV on average."}, "notes": ["Whether the gap is direct is judged in the zone of the magnetic cell, which is twice as large as the crystal's primitive cell and folds its bands.", "Spin–orbit coupling, which is left out, splits a partly filled f shell, and may change this gap markedly.", "The remaining notes are on the crystal's structure and ground state.", "Few compounds of Pa have been made, so a missing competing phase is likelier than usual.", "A partly filled 5f shell has several states in r²SCAN, and a calculation can end in one that is up to 0.1 eV per atom above the lowest, with another gap and another ranking of the magnetic orders.", "r²SCAN puts the filled 5f levels of protactinium too high and the empty ones too low, so the real gap may be much wider than r²SCAN's.", "r²SCAN can choose the wrong magnetic order, or give one to a crystal that really has none."], "caution": "The crystal's structure or ground state is in some doubt; see the notes after the results.", "values": {"band_gap_eV": 2.08, "gap_type": "indirect, but nearly direct", "least_direct_gap_eV": 2.1, "band_gap_with_spin_orbit_eV": null}, "structure": {"cell": {"a": 4.126, "b": 5.694, "c": 11.915}, "sites": [["Li", "4i", 0, 0, 0.3397], ["Pa", "2a", 0, 0, 0], ["Se", "2d", 0.5, 0, 0.5], ["Se", "4j", 0.5, 0, 0.166]], "relaxed_in": "r²SCAN", "starting_structure": "a calculated one from the Alexandria database"}, "ground_state": {"method": "r²SCAN", "program": "dft", "energy_above_hull_meV_per_atom": 0, "band_gap_eV": 0.76, "band_gap_with_spin_orbit_eV": 0.63, "magnetic_order": "antiferromagnetic"}, "notes_on_the_results": {"notes": ["HSE06 with spin–orbit coupling isn't set up here for magnets. The change that the coupling makes in r²SCAN would leave a gap of 1.95 eV, but what it does to this partly filled shell there needn't hold in HSE06.", "The remaining notes are on the crystal's structure and ground state.", "The ground state's moments on protactinium are the spins alone, without the orbital moments that spin–orbit coupling brings. The real moments on protactinium, and their order, may be quite different, or they may vanish."]}, "run_times": {"this_property": ["HSE06 single point with band energies, 2 runs (12 atoms, 3×3×3 k-mesh, bands at 7 k-points, spin-polarised): 5.7 to 6.1 min each on 16 vCPUs (Intel Xeon).", "PBEsol+U single point, 2 runs (12 atoms, 8 k-points, spin-polarised): 12 to 34 s each on 4 vCPUs (Intel Xeon).", "PBEsol+U search for the lowest filling of the orbitals (12 atoms, 8 k-points, spin-polarised, light settings): 84 s on 4 vCPUs (Intel Xeon).", "Together these used 3.3 vCPU-hours."]}}